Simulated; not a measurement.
{"formula": "Cs3RbK2As2", "space_group": "P3m1", "property": "electric field gradients and quadrupole couplings", "method": {"name": "r²SCAN+rVV10", "program": "dft", "known_error": "In our tests on 74 crystals, 83 quadrupole couplings of various elements lay typically 10% from the measured ones, and within 25% four times in five, though small ones can be far off."}, "notes": ["The gradients are for atoms at rest. Vzz is the tensor's principal value of largest size. A coupling is the size of eQVzz/h, for the isotope's tabulated quadrupole moment Q (Stone, IAEA, INDC(NDS)-0833, 2021). A site's number counts its element's sites in the structure's order."], "caution": "The crystal's structure or ground state is in some doubt; see the notes after the results.", "structure": {"cell": {"a": 5.871, "c": 11.281}, "sites": [["Cs", "1a", 0, 0, 0], ["Cs", "1a", 0, 0, 0.3325], ["Cs", "1b", "1/3", "2/3", 0.5037], ["Rb", "1b", "1/3", "2/3", 0.8351], ["K", "1c", "2/3", "1/3", 0.1609], ["K", "1c", "2/3", "1/3", 0.6717], ["As", "1a", 0, 0, 0.6713], ["As", "1b", "1/3", "2/3", 0.1632]], "relaxed_in": "r²SCAN+rVV10", "starting_structure": "a calculated one from the Open Quantum Materials Database"}, "values": {"sites": {"Cs1": {"Vzz_1e21_V_per_m2": -5.47, "asymmetry": 0.0, "isotope": "133Cs", "quadrupole_coupling_size_MHz": 0.453, "highest_NQR_line_MHz": 0.097}, "Cs2": {"Vzz_1e21_V_per_m2": -5.36, "asymmetry": 0.0, "isotope": "133Cs", "quadrupole_coupling_size_MHz": 0.445, "highest_NQR_line_MHz": 0.095}, "Cs3": {"Vzz_1e21_V_per_m2": -4.7, "asymmetry": 0.0, "isotope": "133Cs", "quadrupole_coupling_size_MHz": 0.39, "highest_NQR_line_MHz": 0.084}, "Rb": {"Vzz_1e21_V_per_m2": -2.73, "asymmetry": 0.0, "isotope": "87Rb", "quadrupole_coupling_size_MHz": 8.83, "highest_NQR_line_MHz": 4.41}, "K1": {"Vzz_1e21_V_per_m2": 4.35, "asymmetry": 0.0, "isotope": "39K", "quadrupole_coupling_size_MHz": 6.34, "highest_NQR_line_MHz": 3.17}, "K2": {"Vzz_1e21_V_per_m2": 4.35, "asymmetry": 0.0, "isotope": "39K", "quadrupole_coupling_size_MHz": 6.34, "highest_NQR_line_MHz": 3.17}, "As1": {"Vzz_1e21_V_per_m2": -0.23, "asymmetry": 0.0, "Vzz_axis": "along c (towards a neighbouring Cs)", "isotope": "75As", "quadrupole_coupling_size_MHz": 1.71, "highest_NQR_line_MHz": 0.855}, "As2": {"Vzz_1e21_V_per_m2": 2.23, "asymmetry": 0.0, "Vzz_axis": "along c (towards a neighbouring Rb)", "isotope": "75As", "quadrupole_coupling_size_MHz": 16.8, "highest_NQR_line_MHz": 8.39}}}, "ground_state": {"method": "r²SCAN+rVV10", "program": "dft", "energy_above_hull_meV_per_atom": 3, "magnetic_order": "none"}, "notes_on_the_results": {"notes": ["By Löwdin's projections, As1's p orbital along the axis of Vzz holds 1.41 electrons, and the two across it 1.46 each on average; As2's p orbital along the axis of Vzz holds 1.39 electrons, and the two across it 1.41 each on average. These counts move charge from anions to cations, so they compare only between sites with like neighbours, and to about 0.03 electron. In our tests an imbalance of under 0.2 electron followed the gradient poorly.", "The remaining notes are on the crystal's structure and ground state.", "In r²SCAN+rVV10, a gap as narrow as this crystal's is often half the real one, or less."]}, "run_times": {"this_property": ["r²SCAN+rVV10 single point with electric field gradients (8 atoms, 196 k-points): 38 s on 4 vCPUs (Intel Xeon).", "r²SCAN+rVV10 single point (8 atoms, 196 k-points): 47 s on 4 vCPUs (Intel Xeon).", "Together these used 5.7 vCPU-minutes."]}}